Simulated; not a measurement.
{"formula": "NH4HF2", "space_group": "Pmna", "property": "electric field gradients and quadrupole couplings", "method": {"name": "r²SCAN+rVV10", "program": "dft", "known_error": "In our tests on 74 crystals, 83 quadrupole couplings of various elements lay typically 10% from the measured ones, and within 25% four times in five, though small ones can be far off."}, "notes": ["The gradients are for atoms at rest. Vzz is the tensor's principal value of largest size. A coupling is the size of eQVzz/h, for the isotope's tabulated quadrupole moment Q (Stone, IAEA, INDC(NDS)-0833, 2021). A site's number counts its element's sites in the structure's order.", "Our tests had no ²H, and no ¹⁴N in a molecule. Where water or a CH₃, NH₃ or NH₄ group turns, a measured coupling is an average, and can be far smaller.", "The remaining notes are on the crystal's structure and ground state.", "In a crystal of molecules, the gap in r²SCAN+rVV10 was typically 35 to 45% narrower than by G₀W₀ in our tests."], "caution": "Some of these results are doubtful; see the notes after them.", "values": {"sites": {"N": {"Vzz_1e21_V_per_m2": 0.06, "asymmetry": 0.85, "Vzz_axis": "at 38° to the line to its nearest atom, an H", "isotope": "14N", "quadrupole_coupling_size_MHz": 0.03, "highest_NQR_line_MHz": 0.029}, "H1": {"Vzz_1e21_V_per_m2": 0.84, "asymmetry": 0.11, "isotope": "2H", "quadrupole_coupling_size_MHz": 0.058, "highest_NQR_line_MHz": 0.045}, "H2": {"Vzz_1e21_V_per_m2": 0.84, "asymmetry": 0.02, "isotope": "2H", "quadrupole_coupling_size_MHz": 0.058, "highest_NQR_line_MHz": 0.044}, "H3": {"Vzz_1e21_V_per_m2": 2.77, "asymmetry": 0.01, "isotope": "2H", "quadrupole_coupling_size_MHz": 0.191, "highest_NQR_line_MHz": 0.144}, "H4": {"Vzz_1e21_V_per_m2": 2.76, "asymmetry": 0.0, "isotope": "2H", "quadrupole_coupling_size_MHz": 0.191, "highest_NQR_line_MHz": 0.143}, "F1": {"Vzz_1e21_V_per_m2": 9.65, "asymmetry": 0.45}, "F2": {"Vzz_1e21_V_per_m2": 9.91, "asymmetry": 0.12}}}, "structure": {"cell": {"a": 8.258, "b": 3.514, "c": 8.11}, "sites": [["N", "4g", 0.25, 0.4699, 0.25], ["H", "2a", 0, 0, 0], ["H", "2b", 0.5, 0, 0], ["H", "8i", 0.1578, 0.3608, 0.7059], ["H", "8i", 0.2067, 0.3005, 0.1562], ["F", "4e", 0.1376, 0, 0], ["F", "4h", 0, 0.0659, 0.6373]], "relaxed_in": "r²SCAN+rVV10", "starting_structure": "a measured one from the Crystallography Open Database"}, "ground_state": {"method": "r²SCAN+rVV10", "program": "dft", "energy_above_hull_meV_per_atom": 0, "magnetic_order": "none"}, "notes_on_the_results": {"notes": ["By Löwdin's projections, N's p orbital along the axis of Vzz holds 1.41 electrons, and the two across it 1.42 each on average. These counts move charge from anions to cations, so they compare only between sites with like neighbours, and to about 0.03 electron. In our tests an imbalance of under 0.2 electron followed the gradient poorly.", "Where the asymmetry is near 1, Vzz's sign and axis say little.", "The remaining notes are on the crystal's structure and ground state.", "Its volume ends 7% smaller than in the measured structure from which it began. The calculation leaves out thermal and zero-point expansion."]}, "run_times": {"this_property": ["r²SCAN+rVV10 single point with electric field gradients (32 atoms, 192 k-points): 6 s on 16 vCPUs (Intel Xeon).", "r²SCAN+rVV10 single point (32 atoms, 192 k-points): 5 s on 16 vCPUs (AMD EPYC).", "Together these used 2.9 vCPU-minutes."]}}